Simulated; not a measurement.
{"series": "adsorption of a growth species, as the face changes (reaction: As₄(g) → As₄*; crystal: InAs; cover: none)", "what_changes": "the face", "about": "These values are gathered from the members' own records, and the series may have further members that aren't given here. A pair of members is compared in the methods that have both. The methods disagree on it if two put it in opposite orders, each by more than any stated margin, and it's otherwise too close to tell if one is within that margin. Signs are counted likewise. A percentage is null where the mean size is within the margin. Agreement between methods doesn't show that they're right.", "quantities": [{"quantity": "the adsorption energy, in eV", "methods_and_checks": ["Plane-wave PAW DFT on slabs in the DFT code, with no zero-point terms. A learned potential proposed the structures, r²SCAN+rVV10 converged them, and any other method is a single point on those. This sort of step hasn't been checked against measurements. Where 17 of our saddles' energies from the gas were set against experiments, mostly for small molecules on silicon and metals, r²SCAN+rVV10 was off by 0.38 eV on average (70% of their mean size), and too low in 16. On the same structures the error was 0.30 eV (55%) in rev-vdW-DF2, 0.28 eV (51%) in RPBE. RPBE has no dispersion term, so can put a state that dispersion binds, as it does a large adsorbed molecule, far too high. The methods' agreement is therefore also counted without it."], "members": [{"member": "(001)-β2(2×4)", "r²SCAN+rVV10": -0.91, "HSE06-D3(BJ)": -1.4, "rev-vdW-DF2": -0.83, "RPBE": 0.12}, {"member": "(110)", "r²SCAN+rVV10": -0.8, "HSE06-D3(BJ)": -1.22, "rev-vdW-DF2": -0.73, "RPBE": 0.13, "ωB97M-V": -0.73}, {"member": "(111)B-2×2", "r²SCAN+rVV10": -0.55, "HSE06-D3(BJ)": -0.95, "rev-vdW-DF2": -0.53, "RPBE": 0.22, "ωB97M-V": -0.63}], "agreement": {"margin": 0.03, "all methods but RPBE": {"on_each_member's_sign": {"agree": 3, "disagree": 0}, "on_each_pair's_order": {"agree": 3, "disagree": 0}}, "all methods": {"on_each_member's_sign": {"agree": 0, "disagree": 3}, "on_each_pair's_order": {"agree": 2, "disagree": 0, "too_close_to_tell": 1}}, "HSE06-D3(BJ) against r²SCAN+rVV10": {"on_each_member's_sign": {"agree": 3, "disagree": 0}, "on_each_pair's_order": {"agree": 3, "disagree": 0}, "mean_difference": -0.437, "mean_absolute_difference_as_percent_of_the_mean_size": 58.0, "mean_absolute_difference_in_changes_between_members_as_percent_of_their_mean_size": 25.0}, "rev-vdW-DF2 against r²SCAN+rVV10": {"on_each_member's_sign": {"agree": 3, "disagree": 0}, "on_each_pair's_order": {"agree": 3, "disagree": 0}, "mean_difference": 0.0567, "mean_absolute_difference_as_percent_of_the_mean_size": 7.5, "mean_absolute_difference_in_changes_between_members_as_percent_of_their_mean_size": 16.7}, "ωB97M-V against r²SCAN+rVV10": {"on_each_member's_sign": {"agree": 2, "disagree": 0}, "on_each_pair's_order": {"agree": 1, "disagree": 0}, "mean_difference": -0.005, "mean_absolute_difference_as_percent_of_the_mean_size": 11.1, "mean_absolute_difference_in_changes_between_members_as_percent_of_their_mean_size": 60.0}, "RPBE against r²SCAN+rVV10": {"on_each_member's_sign": {"agree": 0, "disagree": 3}, "on_each_pair's_order": {"agree": 2, "disagree": 0, "too_close_to_tell": 1}, "mean_difference": 0.91, "mean_absolute_difference_as_percent_of_the_mean_size": 120.8, "mean_absolute_difference_in_changes_between_members_as_percent_of_their_mean_size": 72.2}}}]}